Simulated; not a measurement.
{"formula": "La3SbS6", "space_group": "Cmc2_1", "property": "surface energy and band edges", "of": {"face": "(0 2 1)", "terminations": ["2 S, with La at 0.18 Å beneath it as cut", "S, with Sb at 0.45 Å beneath it as cut"]}, "method": {"name": "r²SCAN+rVV10 on a slab", "program": "dft"}, "notes": ["The cut parts a slightly buckled plane of atoms, and a face that ends in the whole plane can have very different values.", "The slab's two sides differ, so its energy and stress are their means, and any pair of numbers is in the order of the terminations.", "The slab is bare and stoichiometric. A learned potential (PET-OMat) chose its cut.", "The values leave out spin–orbit coupling.", "The remaining notes are on the crystal's structure and ground state.", "The gap in r²SCAN+rVV10 is typically 20 to 30% too narrow, by our tests."], "caution": "Some of these results are doubtful; see the notes after them.", "values": {"mean_surface_energy_J_per_m2": null, "ionisation_energy_eV": null, "electron_affinity_eV": null}, "structure": {"cell": {"a": 11.065, "b": 13.846, "c": 7.078}, "sites": [["La", "4a", 0, 0.0998, 0], ["La", "8b", 0.186, 0.3979, 0.0814], ["Sb", "4a", 0, 0.326, 0.6091], ["S", "4a", 0, 0.2699, 0.2306], ["S", "4a", 0, 0.4849, 0.8358], ["S", "8b", 0.162, 0.2412, 0.7846], ["S", "8b", 0.1638, 0.024, 0.2892]], "relaxed_in": "r²SCAN+rVV10", "starting_structure": "a calculated one from the Alexandria database", "slab": {"atoms": 100, "thickness_A": 24.7, "surface_cell": {"a": 11.06, "b": 11.34, "gamma": 119.2}}}, "ground_state": {"method": "r²SCAN+rVV10", "program": "dft", "energy_above_hull_meV_per_atom": 49, "magnetic_order": "none"}, "notes_on_the_results": {"notes": ["As cut, the slab has an electric field inside, from a polar cut or from charge that passes between its sides, and it wasn't relaxed. Another termination of this face needn't have one. Such a field tilts a slab's levels, and makes its energy depend on its thickness. So its figures are unreliable, and none is given as a value.", "The cut breaks 8.2 La–S (2.86 to 3.18 Å) and 1.8 Sb–S (2.72 to 2.79 Å) bonds per nm², besides 1.8 Sb–S (3.26 Å) contacts, for the two new faces together."], "on_the_method": {"known_error": "None applies, since it gives no value."}}, "run_times": {"this_property": ["The learned potential PET-OMat, first guess at the structure, which DFT may not use (20 atoms): 9 s on 4 vCPUs (AMD EPYC).", "The learned potential PET-OMat, screening and relaxations of candidate slabs, 5 runs (at most 128 atoms): from 61 s (1 face) to 10 min (13 faces) on 16 vCPUs (AMD EPYC), summing to 20 min.", "r²SCAN+rVV10 single point, 15 runs: from 11 s (20 atoms, 60 k-points) to 7.6 min (100 atoms, 25 k-points, cell with vacuum) on 16 vCPUs (AMD EPYC), summing to 25 min.", "r²SCAN+rVV10 single point, 4 runs (20 atoms): from 18 s (3×3×3 k-mesh) to 38 s (28 k-points) on 4 vCPUs (AMD EPYC), summing to 2.0 min.", "r²SCAN+rVV10 single point (200 atoms, 15 k-points, cell with vacuum): 22 min on 32 vCPUs (Intel Xeon).", "r²SCAN+rVV10 relaxation in a fixed cell, 4 runs (cell with vacuum): from 27 s (40 atoms, 6 k-points, 6 steps) to 3.8 min (60 atoms, 8 k-points, 7 steps) on 16 vCPUs (AMD EPYC), summing to 6.0 min.", "r²SCAN+rVV10 single point with band energies (60 atoms, 12 k-points, bands at 14 k-points, cell with vacuum): 96 s on 16 vCPUs (AMD EPYC).", "r²SCAN+rVV10 single point with band energies, 2 runs (20 atoms, bands at 1 k-point): 15 s (16 k-points) and 19 s (3×3×3 k-mesh) on 4 vCPUs (AMD EPYC).", "HSE06 single point with band energies (20 atoms, 16 k-points, bands at 4 k-points): 1.9 min on 16 vCPUs (Intel Xeon).", "HSE06 single point (40 atoms, 6 k-points, cell with vacuum): 2.2 min on 16 vCPUs (AMD EPYC).", "Together these used 27 vCPU-hours.", "These runs were for 7 cuts of its faces together."]}}